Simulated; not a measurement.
{"formula": "Li2Ba3Si2", "space_group": "Pbcm", "property": "Bader charges", "method": {"name": "r²SCAN, with Bader's analysis of the density", "program": "our DFT code", "known_error": "In our tests on over 100 crystals, our DFT code's and VASP's mean charges of an element differed by 0.01 e in the median, and by about 0.3 e at most, in perchlorates, where our DFT code's match a calculation with all the electrons."}, "notes": ["Sites are numbered by element in the order of the structure's list, and are given only where an element's atoms differ by 0.05 e or more.", "A Bader charge is not an oxidation state: in a salt it's usually smaller, and in an alloy it also counts how the atoms share the space.", "Our own script averages the atoms' charges, and gives any maximum of the density on a bond between two like atoms of a non-metal or metalloid to those atoms."], "caution": "The crystal's structure or ground state is in some doubt; see the notes after the results.", "values": {"mean_charges_e": {"Li": 0.84, "Ba": 1.08, "Si": -2.46}, "charges_of_unlike_sites_e": {"Si1": -2.61, "Si2": -2.31}, "mean_basin_volumes_Å3": {"Li": 4.4, "Ba": 32.5, "Si": 53.0}}, "structure": {"cell": {"a": 6.278, "b": 8.993, "c": 15.028}, "sites": [["Li", "8e", 0.0984, 0.0293, 0.0834], ["Ba", "4d", 0.1595, 0.737, 0.25], ["Ba", "8e", 0.3951, 0.1285, 0.6055], ["Si", "4c", 0.8626, 0.25, 0], ["Si", "4d", 0.324, 0.0883, 0.25]], "relaxed_in": "r²SCAN", "starting_structure": "a calculated one from the Alexandria database"}, "ground_state": {"method": "r²SCAN", "program": "our DFT code", "energy_above_hull_meV_per_atom": 24, "magnetic_order": "none"}, "notes_on_the_results": {"notes": ["The remaining notes are on the crystal's structure and ground state.", "In r²SCAN, a gap as narrow as this crystal's is often half the real one, or less."]}, "run_times": {"this_property": ["Our DFT code, r²SCAN single point with Bader charges (28 atoms, 48 k-points): 18 s on 16 vCPUs (Intel Xeon)."]}}